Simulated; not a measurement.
{"material": "amorphous SiO₂/largely crystalline HfO₂ with an oxide layer of 50% Na and 50% Zr", "family": "dipole layers between amorphous silica and largely crystalline hafnia", "design": {"dopant": "Zr", "codopant": "Na", "share": 50}, "added_cations_1e14_per_cm2": {"Na": 3.63, "Zr": 3.63}, "method": "Learned potentials made this structure. NEP89 quenched the two films, and PET-MAD relaxed them, and then, with every mass set to 25 u, melted the middle of the stack at 5000 K, held it at 3200 K for 4.5 ps, cooled it to 1400 K in 9 ps and then to 100 K, and relaxed it. r²SCAN at 500 eV (PAW, Γ point, dipole correction) then relaxed it for up to 12 steps, towards 0.12 eV/Å. Atoms tagged 0 stayed where the potentials put them, and those tagged 2 moved as one body. The undoped stacks' and crystalline oxides' values were calculated beforehand in the DFT code, with the same PAW files. A threshold shift is the vacuum step of a blank, which is the same stack with a layer of HfO₂, less this stack's.", "check_against_measurements": "This method missed its check: for six elements, differences between mean shifts were 0.32 V off, where 0.25 was allowed and predicting no change gives 0.44. That supports a large change's direction, and not its size. The other quantities are unchecked. No measured shift was compared for Na. No measured shift was compared for Zr.", "limits": "There is no silicon channel, gate metal or fixed charge, and the layer was put at the interface by hand. The potentials have no explicit long-range electrostatics. PET-MAD's energies favour large dipoles more than r²SCAN's do, so it probably exaggerates differences between layers. The slab's free faces can set its gap. The melt's height is fixed by an assumed volume for each oxide, which the added thickness mostly repeats.", "note": "This is one small glass. Its step scatters from glass to glass by 0.6 to 1.2 V, depending on the layer, so only the mean of many is a prediction. A state's shares are as the DFT code divides it among the atoms, and another division would give other shares.", "zero_of_the_shifts": "The blank only adds HfO₂ to HfO₂, which should shift nothing, yet its vacuum step lies 0.26 ± 0.05 V from that of the stack with no layer, for an unknown cause. So the zero of these shifts is unsure by about that much, and those from the blank were mostly more negative than the measured ones.", "threshold_shift_of_all_cells_V": {"mean": -0.966, "standard_error": 0.083, "cells": 127, "mean_from_the_stack_with_no_layer": -0.701}, "r2SCAN": {"vacuum_step_hafnia_less_silica_eV": -0.801, "slab_gap_eV": 4.379, "highest_filled_state_shares": {"O": 0.95, "Si": 0.0, "Hf": 0.04, "Zr": 0.01, "Na": 0.0}, "lowest_empty_state_shares": {"O": 0.44, "Si": 0.01, "Hf": 0.24, "Zr": 0.27, "Na": 0.04}, "threshold_shift_V": -0.083, "largest_force_left_eV_per_angstrom": 0.118, "dopants": {"Na": {"effective_coordination_number": 4.14, "oxygen_bond_angstrom": 2.378, "share_of_its_oxygens_on_Si": 0.56, "share_of_its_oxygens_on_Hf": 0.44}, "Zr": {"effective_coordination_number": 5.38, "oxygen_bond_angstrom": 2.088, "share_of_its_oxygens_on_Si": 0.32, "share_of_its_oxygens_on_Hf": 0.68}}, "Si_O_Si_bridges": 44, "oxygens_on_one_Si": 8, "O_O_bonds": 0}, "structure_from_the_learned_potentials": {"cell_angstrom": [10.5, 10.5, 29.0], "elements": "O Si O O O O Si O O O Si O O Si O O Si Si Si O O Si O O O Si Si O Si O O O Si O O Si Si O O Si O Si O Si O O O O Si Si O O Si O O Si O O Si O O O O O O O Si O O O Si O O O Hf O O O O O Hf O O Hf O O Hf O O O Hf O O O Hf O O O Hf O Hf O O O O O O O O O O O Hf O O Hf Hf Hf O O Hf O O Hf Hf Hf Hf Hf Hf Hf O O O Hf Hf Hf O O O O O O Hf O O Zr O Na Zr Na Zr O O O O O Na O Zr Na O O", "tags": "010010001011001101110100101100110100100110001000000100100001011101101111112212221112112212212112212111222112122222112122222121222111111121111212111111111111111111", "positions_angstrom": [[7.891, 5.193, 6.612], [9.287, 1.288, 10.84], [6.822, 0.282, 8.342], [1.609, 0.13, 8.293], [1.82, 1.682, 10.564], [0.536, 1.276, 6.171], [8.693, 3.921, 7.276], [8.406, 7.182, 8.314], [4.249, 8.922, 12.323], [0.491, 7.145, 8.206], [8.652, 4.942, 10.271], [7.848, 1.785, 10.184], [2.058, 3.404, 5.662], [9.74, 7.282, 9.252], [9.847, 6.049, 10.307], [7.001, 8.898, 10.279], [4.563, 2.6, 8.551], [2.928, 7.999, 11.835], [2.288, 5.11, 11.733], [7.284, 5.774, 10.271], [5.439, 8.671, 8.045], [7.577, 6.595, 13.441], [3.94, 5.146, 5.524], [1.858, 6.798, 5.933], [4.821, 5.923, 10.175], [4.308, 0.776, 6.222], [5.985, 5.433, 11.162], [8.276, 9.367, 17.739], [6.03, 9.64, 9.196], [7.02, 7.79, 6.139], [6.612, 0.948, 15.882], [3.634, 1.033, 12.137], [7.302, 1.797, 8.608], [9.576, 8.5, 10.293], [4.41, 7.724, 5.778], [0.564, 7.515, 6.61], [8.302, 8.934, 11.235], [9.622, 7.086, 5.982], [4.414, 2.258, 5.474], [3.135, 2.307, 11.268], [8.829, 10.413, 11.634], [1.221, 1.483, 9.095], [6.127, 2.892, 8.649], [3.434, 6.524, 6.26], [5.859, 3.871, 11.534], [3.928, 3.719, 7.596], [5.436, 10.142, 5.865], [4.317, 1.161, 7.814], [8.194, 6.815, 6.733], [3.628, 3.622, 6.008], [8.135, 2.38, 7.324], [7.048, 6.732, 15.005], [0.884, 2.815, 6.592], [3.536, 6.479, 7.869], [10.15, 1.208, 9.466], [1.424, 10.497, 6.671], [8.848, 4.271, 8.837], [2.868, 0.084, 5.934], [5.616, 8.594, 6.429], [8.619, 3.922, 11.48], [0.703, 9.109, 6.352], [6.246, 6.205, 12.585], [2.339, 5.321, 10.097], [4.893, 10.305, 10.144], [10.112, 3.799, 6.503], [4.06, 2.642, 10.032], [3.43, 6.401, 9.495], [1.507, 2.741, 8.108], [3.046, 6.417, 12.378], [8.098, 8.056, 12.64], [4.746, 10.366, 11.768], [3.078, 7.836, 10.183], [2.936, 3.648, 12.114], [3.095, 1.187, 16.009], [10.117, 0.798, 21.997], [8.37, 10.182, 21.71], [3.221, 6.415, 19.755], [6.618, 9.86, 23.522], [8.368, 7.458, 21.518], [8.365, 2.208, 21.511], [1.379, 7.568, 19.422], [3.412, 3.772, 19.151], [6.616, 8.896, 19.555], [4.866, 8.712, 23.099], [10.075, 6.366, 19.805], [8.162, 1.5, 17.907], [1.366, 8.714, 23.103], [1.366, 4.935, 21.713], [3.648, 3.918, 16.266], [4.866, 10.183, 21.708], [8.366, 3.459, 23.097], [4.923, 9.284, 17.737], [8.367, 4.933, 21.71], [0.694, 2.987, 14.462], [8.354, 7.78, 19.337], [3.118, 2.167, 23.466], [3.121, 7.418, 23.475], [8.808, 4.238, 16.639], [6.617, 6.047, 22.002], [3.369, 1.02, 19.808], [10.101, 5.12, 17.988], [1.375, 6.302, 17.804], [4.864, 4.934, 21.711], [6.613, 7.419, 23.47], [6.616, 2.167, 23.464], [5.038, 6.174, 17.626], [6.58, 3.676, 19.237], [4.863, 7.459, 21.515], [8.394, 6.476, 17.768], [4.864, 2.208, 21.51], [10.113, 2.166, 23.469], [1.366, 10.184, 21.71], [3.116, 0.798, 21.996], [1.363, 7.461, 21.52], [1.186, 3.81, 17.377], [8.229, 2.63, 19.561], [8.368, 8.711, 23.101], [8.123, 2.348, 15.969], [3.115, 9.86, 23.523], [1.363, 2.211, 21.513], [4.865, 3.459, 23.096], [10.118, 9.858, 23.526], [10.114, 7.416, 23.479], [3.11, 5.076, 17.775], [10.116, 6.049, 22.004], [9.89, 0.147, 18.11], [1.365, 3.461, 23.099], [6.618, 0.796, 21.995], [3.115, 6.049, 22.003], [1.305, 2.234, 16.152], [10.304, 8.836, 19.082], [2.756, 8.884, 18.941], [1.332, 0.686, 17.784], [4.829, 2.346, 15.82], [5.017, 7.554, 19.284], [4.934, 2.58, 19.52], [6.616, 4.607, 23.524], [6.574, 1.078, 19.889], [6.127, 0.396, 12.43], [9.837, 1.042, 19.84], [0.804, 5.014, 12.321], [10.116, 4.606, 23.526], [3.275, 0.106, 18.055], [3.114, 4.607, 23.526], [10.097, 2.004, 12.021], [6.9, 5.563, 16.682], [5.254, 2.572, 13.921], [6.547, 9.592, 14.388], [6.633, 2.433, 12.613], [10.488, 7.129, 12.501], [9.912, 3.792, 13.114], [6.63, 6.463, 19.863], [8.874, 5.65, 13.492], [9.791, 3.777, 19.323], [4.96, 1.48, 17.814], [1.592, 8.669, 12.317], [1.133, 0.29, 12.575], [8.156, 2.716, 13.958], [6.571, 10.435, 18.119], [1.349, 2.592, 19.427], [6.418, 3.666, 16.252], [9.95, 1.315, 16.21]]}, "structure_after_r2SCAN": {"cell_angstrom": [10.5, 10.5, 29.0], "elements": "O Si O O O O Si O O O Si O O Si O O Si Si Si O O Si O O O Si Si O Si O O O Si O O Si Si O O Si O Si O Si O O O O Si Si O O Si O O Si O O Si O O O O O O O Si O O O Si O O O Hf O O O O O Hf O O Hf O O Hf O O O Hf O O O Hf O O O Hf O Hf O O O O O O O O O O O Hf O O Hf Hf Hf O O Hf O O Hf Hf Hf Hf Hf Hf Hf O O O Hf Hf Hf O O O O O O Hf O O Zr O Na Zr Na Zr O O O O O Na O Zr Na O O", "tags": "010010001011001101110100101100110100100110001000000100100001011101101111112212221112112212212112212111222112122222112122222121222111111121111212111111111111111111", "positions_angstrom": [[7.891, 5.193, 6.612], [9.294, 1.344, 10.81], [6.822, 0.282, 8.342], [1.609, 0.13, 8.293], [1.801, 1.705, 10.567], [0.536, 1.276, 6.171], [8.693, 3.921, 7.276], [8.406, 7.182, 8.314], [4.249, 8.996, 12.283], [0.491, 7.145, 8.206], [8.56, 5.004, 10.221], [7.842, 1.827, 10.179], [2.058, 3.404, 5.662], [9.74, 7.282, 9.252], [9.79, 6.061, 10.305], [7.028, 8.935, 10.273], [4.563, 2.6, 8.551], [2.903, 8.1, 11.824], [2.277, 5.199, 11.696], [7.225, 5.871, 10.165], [5.439, 8.671, 8.045], [7.574, 6.779, 13.463], [3.94, 5.146, 5.524], [1.858, 6.798, 5.933], [4.821, 6.244, 10.199], [4.308, 0.776, 6.222], [5.96, 5.619, 11.13], [8.203, 10.134, 17.6], [6.03, 9.64, 9.196], [7.02, 7.79, 6.139], [6.537, 1.533, 15.859], [3.618, 1.09, 12.132], [7.302, 1.797, 8.608], [9.605, 8.532, 10.258], [4.41, 7.724, 5.778], [0.564, 7.515, 6.61], [8.345, 8.995, 11.204], [9.622, 7.086, 5.982], [4.414, 2.258, 5.474], [3.107, 2.361, 11.266], [8.884, 10.468, 11.601], [1.221, 1.483, 9.095], [6.127, 2.892, 8.649], [3.434, 6.524, 6.26], [5.748, 4.056, 11.422], [3.928, 3.719, 7.596], [5.436, 10.142, 5.865], [4.317, 1.161, 7.814], [8.194, 6.815, 6.733], [3.628, 3.622, 6.008], [8.135, 2.38, 7.324], [7.046, 7.078, 14.984], [0.884, 2.815, 6.592], [3.536, 6.479, 7.869], [10.14, 1.235, 9.432], [1.424, 10.497, 6.671], [8.848, 4.271, 8.837], [2.868, 0.084, 5.934], [5.616, 8.594, 6.429], [8.431, 4.023, 11.462], [0.703, 9.109, 6.352], [6.289, 6.334, 12.562], [2.399, 5.365, 10.065], [4.91, 10.342, 10.138], [10.112, 3.799, 6.503], [4.047, 2.65, 10.028], [3.403, 6.525, 9.487], [1.507, 2.741, 8.108], [3.027, 6.508, 12.352], [8.159, 8.159, 12.61], [4.762, 10.451, 11.765], [2.934, 7.939, 10.16], [2.864, 3.711, 12.088], [3.043, 1.751, 15.895], [10.035, 1.726, 21.824], [8.288, 11.11, 21.537], [3.127, 7.268, 19.637], [6.536, 10.788, 23.349], [8.286, 8.386, 21.345], [8.283, 3.137, 21.338], [1.311, 8.364, 19.253], [3.339, 4.612, 18.932], [6.542, 9.717, 19.438], [4.784, 9.641, 22.926], [9.998, 7.223, 19.639], [8.078, 2.222, 17.804], [1.284, 9.642, 22.93], [1.284, 5.864, 21.54], [3.429, 4.453, 16.061], [4.784, 11.111, 21.535], [8.284, 4.388, 22.924], [4.845, 10.026, 17.625], [8.285, 5.862, 21.538], [0.755, 3.359, 14.279], [8.283, 8.598, 19.137], [3.036, 3.095, 23.294], [3.039, 8.347, 23.302], [8.629, 4.831, 16.73], [6.535, 6.975, 21.829], [3.32, 1.901, 19.646], [10.012, 5.914, 17.867], [1.299, 7.086, 17.628], [4.782, 5.863, 21.538], [6.531, 8.347, 23.297], [6.534, 3.096, 23.292], [4.847, 6.866, 17.454], [6.518, 4.536, 18.78], [4.781, 8.388, 21.342], [8.327, 7.215, 17.619], [4.782, 3.137, 21.338], [10.031, 3.094, 23.297], [1.284, 11.112, 21.537], [3.034, 1.726, 21.823], [1.281, 8.39, 21.348], [1.045, 4.601, 17.179], [8.177, 3.489, 19.357], [8.286, 9.64, 22.928], [8.008, 2.987, 15.884], [3.033, 10.788, 23.35], [1.281, 3.139, 21.34], [4.783, 4.388, 22.924], [10.036, 10.787, 23.353], [10.032, 8.345, 23.306], [2.983, 5.805, 17.486], [10.034, 6.978, 21.832], [9.833, 0.954, 17.992], [1.283, 4.39, 22.926], [6.536, 1.725, 21.822], [3.033, 6.978, 21.83], [1.325, 2.942, 16.066], [10.247, 9.659, 18.918], [2.665, 9.704, 18.812], [1.282, 1.535, 17.722], [4.744, 2.932, 15.632], [4.896, 8.362, 19.11], [4.862, 3.425, 19.327], [6.534, 5.536, 23.352], [6.491, 2.007, 19.736], [6.122, 0.553, 12.413], [9.756, 1.933, 19.677], [0.765, 5.184, 12.198], [10.034, 5.535, 23.354], [3.207, 0.892, 17.935], [3.032, 5.536, 23.354], [10.054, 2.153, 11.953], [6.775, 6.06, 16.809], [5.234, 2.844, 13.747], [6.585, 10.047, 14.559], [6.646, 2.652, 12.468], [10.49, 7.272, 12.561], [9.869, 3.978, 13.005], [6.526, 7.279, 19.645], [8.853, 5.794, 13.517], [9.746, 4.646, 19.282], [4.887, 2.256, 17.668], [1.597, 8.782, 12.372], [1.126, 0.41, 12.633], [8.125, 2.968, 13.866], [6.494, 11.214, 18.015], [1.277, 3.438, 19.261], [6.295, 4.281, 15.964], [9.905, 2.075, 16.145]]}, "run_times": ["melt and quench of 2 cells with the learned potential PET-MAD, 64 runs (162 atoms): 2,088 to 6,656 s each on 4 vCPUs (AMD EPYC, Intel Xeon).", "r²SCAN relaxation, 127 runs (162 atoms): 109 to 982 s each on 16 vCPUs (AMD EPYC, Intel Xeon).", "HSE06 single point, 4 runs (162 atoms): 477 to 1,001 s each on 16 vCPUs (AMD EPYC, Intel Xeon)."]}